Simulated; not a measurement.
{"material": "amorphous As₁₅Ge₁₀Se₆₉S₆", "family": "selector and phase-change alloys", "design": {"base": "Se", "second": "As", "second_percent": 15, "third": "Ge", "third_percent": 10, "fourth": "S", "fourth_percent": 6}, "nominal_atomic_percent": {"As": 15.0, "Ge": 10.0, "S": 6.0, "Se": 69.0}, "method": "One cell of this glass, which learned potentials quenched from the melt and DFT then relaxed. One cell's values scatter about the glass's. The melts were cooled under a load, which was chosen to bring six trial glasses near their measured densities. So fast a quench leaves more disorder than a real glass has, and the composition may really crystallise or unmix. VASP then calculated the cells in r²SCAN+rVV10 at one k-point, without spin. A cell counts as relaxed if no force is over 0.15 eV/Å. A learned potential proposes how the ions follow a strain or a field, and directions in which it slides are pinned. That can leave one cell's modulus a fifth too high. The moduli are Voigt's averages, an upper bound. Neighbours are counted within 0.4 Å of the sum of their covalent radii but not across four-membered rings, and their means are over the atoms. The mean bond length averages each kind of bond's median. The formation energy is from the elements' crystals and molecules, whose runs had their own cutoff and k-meshes, with no correction. The electrons' responses are plain r²SCAN's. The spectrum is of independent electrons on a finer mesh, with the empty bands raised by HSE06's shift. Tauc's line is fitted where α is 100,000 to 400,000 per cm. The index is at 1550 nm, from that spectrum alone. The index leaves out the defects' absorption, below the Tauc gap or under 0.25 eV in r²SCAN. A nearly gapless cell's index can be a fifth from the others'.", "check_against_measurements": {"summary": "Against measurements on chalcogenide films and glasses, this method's mean error, and its root-mean-square error in a change, were: density 3% low and 4% (32 cases, and 1 with no value); Young's modulus 14% low and 20% (32 cases); index 7% high and 11% (18 cases); dielectric constant κ 4% high and 24% (8 cases, and 2 with no value); Tauc gap 22% low and 29% (27 cases). Over amorphous materials of all sorts, they were 1% high and 2% for 50 bond lengths, and 1% high and 13% for 53 coordination numbers. Between like materials the Tauc gap did no better than predicting no change. There were too few cases to judge dielectric constant κ. No formation energy or thermal conductivity was compared.", "properties": {"density": {"bar": "met", "least_change_taken_as_resolved": "10%"}, "Young's modulus": {"bar": "missed, with an error in a change of 20%, against a bar of 13% and 44% for predicting no change", "least_change_taken_as_resolved": "22%"}, "refractive index": {"bar": "missed, with an error in a change of 11%, against a bar of 3.5% and 22% for predicting no change", "least_change_taken_as_resolved": "13%"}, "mean bond length": {"bar": "missed, with an error in a change of 2.7% among films, against a bar of 2% and 22% for predicting no change", "least_change_taken_as_resolved": "4%"}, "mean coordination number": {"bar": "missed, with an error in a change of 13% (15% among films), against a bar of 10% and 69% for predicting no change", "least_change_taken_as_resolved": "17%"}}, "failed": {"Tauc gap, between like materials": "an error in a change of 29%, against a bar of 9% and 24% for predicting no change"}}, "atoms_in_the_cell": {"As": 16, "Ge": 10, "S": 6, "Se": 71}, "density_g_per_cm3": 4.112, "youngs_modulus_gpa": 12.106, "mean_coordination": 2.35, "mean_bond_length_angstrom": 2.373, "formation_energy_ev_per_atom": -0.06, "bulk_modulus_gpa": 10.06, "shear_modulus_gpa": 4.658, "failures": [], "structure_from_the_learned_potential": {"cubic_cell_side_angstrom": 14.594, "positions_angstrom": {"As": [[9.486, 11.076, 14.504], [2.462, 3.512, 10.937], [0.727, 10.095, 12.956], [10.007, 0.4, 6.434], [7.497, 9.112, 4.233], [0.605, 13.103, 14.413], [4.021, 8.522, 4.081], [5.391, 5.017, 0.961], [8.483, 5.295, 10.649], [3.427, 7.026, 7.532], [9.567, 11.888, 7.168], [8.742, 4.653, 1.412], [0.688, 7.326, 3.385], [0.118, 14.389, 3.041], [11.061, 9.19, 5.888], [4.194, 9.208, 14.037]], "Ge": [[7.381, 2.097, 5.115], [14.174, 4.745, 9.409], [4.675, 2.994, 4.367], [10.978, 4.968, 8.821], [13.849, 2.657, 12.368], [0.73, 10.98, 4.097], [11.716, 3.977, 0.486], [14.438, 9.838, 7.46], [4.121, 12.31, 13.761], [8.306, 8.341, 12.277]], "S": [[12.541, 6.193, 9.813], [5.368, 1.29, 5.648], [3.347, 10.908, 0.723], [11.679, 1.084, 5.078], [9.785, 6.709, 11.916], [11.892, 3.954, 7.013]], "Se": [[13.77, 2.481, 9.996], [14.052, 4.521, 7.016], [5.977, 1.906, 9.65], [11.392, 0.283, 8.39], [10.218, 7.048, 5.181], [5.076, 10.708, 12.34], [8.819, 2.43, 6.958], [11.725, 10.656, 0.772], [8.468, 10.393, 11.059], [4.44, 4.349, 12.007], [2.264, 13.387, 12.696], [4.153, 13.404, 9.712], [1.158, 1.706, 4.171], [3.034, 3.587, 7.557], [7.318, 5.472, 14.199], [5.675, 2.652, 0.818], [6.203, 12.382, 4.11], [1.954, 12.827, 3.264], [9.745, 9.59, 7.882], [1.28, 10.936, 10.771], [9.711, 2.708, 0.304], [1.766, 10.16, 6.071], [9.333, 7.963, 3.19], [5.622, 13.823, 0.272], [8.373, 8.937, 14.577], [12.93, 12.959, 6.103], [3.869, 2.21, 2.249], [8.99, 6.15, 8.4], [1.996, 13.325, 8.761], [4.643, 5.146, 8.414], [13.065, 3.128, 2.259], [13.106, 8.1, 6.555], [0.475, 4.189, 1.606], [3.639, 5.42, 13.973], [12.404, 8.644, 14.383], [8.178, 0.955, 12.411], [6.714, 4.206, 4.272], [10.339, 11.129, 12.263], [2.203, 13.853, 6.529], [4.359, 0.805, 10.924], [7.753, 0.46, 10.165], [0.914, 0.631, 0.925], [5.153, 7.394, 5.893], [5.881, 8.461, 2.566], [3.982, 8.745, 9.159], [13.002, 11.437, 4.341], [14.45, 6.404, 1.311], [10.24, 12.967, 9.243], [2.985, 6.698, 2.881], [1.367, 5.671, 10.592], [10.701, 6.008, 1.118], [13.307, 9.016, 12.26], [0.634, 9.457, 2.289], [10.095, 3.498, 10.445], [0.861, 1.272, 6.442], [13.341, 11.788, 8.171], [2.919, 4.295, 5.34], [12.439, 0.959, 13.273], [13.512, 13.593, 12.667], [7.633, 13.622, 13.673], [5.867, 11.496, 6.252], [7.308, 12.565, 7.766], [6.168, 7.471, 11.658], [1.535, 2.643, 12.99], [6.284, 8.318, 9.43], [12.772, 4.646, 13.08], [8.208, 11.295, 3.474], [0.813, 8.969, 9.464], [10.399, 1.774, 3.332], [2.176, 8.209, 13.135], [8.409, 0.564, 3.564]]}}, "structure_relaxed_by_dft": {"cubic_cell_side_angstrom": 14.611, "positions_angstrom": {"As": [[9.55, 11.052, 0.048], [2.52, 3.446, 10.96], [0.644, 10.077, 12.879], [10.008, 0.483, 6.551], [7.457, 9.16, 4.169], [0.533, 13.082, 14.321], [3.954, 8.508, 3.976], [5.39, 5.096, 0.923], [8.581, 5.296, 10.695], [3.407, 7.137, 7.513], [9.63, 11.897, 7.487], [8.724, 4.689, 1.365], [0.677, 7.245, 3.295], [0.1, 14.353, 2.997], [10.991, 9.261, 6.06], [4.097, 9.146, 14.02]], "Ge": [[7.348, 2.153, 5.211], [14.29, 4.814, 9.472], [4.648, 3.03, 4.377], [11.123, 5.088, 8.838], [13.901, 2.693, 12.398], [0.659, 10.882, 3.994], [11.766, 3.977, 0.5], [14.443, 9.791, 7.426], [4.041, 12.28, 13.637], [8.319, 8.364, 12.298]], "S": [[12.675, 6.287, 9.887], [5.307, 1.353, 5.72], [3.247, 10.913, 0.606], [11.643, 1.112, 5.119], [9.841, 6.755, 11.978], [12.032, 4.161, 6.995]], "Se": [[13.851, 2.544, 10.027], [14.243, 4.563, 7.082], [5.945, 2.113, 9.751], [11.518, 0.339, 8.41], [10.022, 7.197, 5.275], [5.037, 10.623, 12.313], [8.826, 2.546, 7.008], [11.83, 10.46, 0.729], [8.44, 10.458, 11.151], [4.528, 4.202, 12.078], [2.165, 13.361, 12.572], [4.245, 13.492, 9.785], [1.206, 1.636, 4.108], [2.987, 3.678, 7.559], [7.323, 5.536, 14.15], [5.739, 2.729, 0.823], [6.019, 12.237, 4.604], [1.904, 12.758, 3.236], [9.897, 9.626, 8.202], [1.271, 10.909, 10.713], [9.728, 2.785, 0.235], [1.716, 10.06, 5.97], [9.378, 8.11, 3.193], [5.515, 13.879, 0.019], [8.369, 8.952, 0.01], [12.994, 12.89, 5.974], [3.927, 2.212, 2.227], [9.066, 6.201, 8.469], [2.094, 13.362, 8.794], [4.599, 5.224, 8.385], [13.099, 3.031, 2.249], [13.042, 8.086, 6.549], [0.492, 4.079, 1.565], [3.662, 5.455, 13.907], [12.324, 8.499, 14.178], [8.233, 0.825, 12.383], [6.693, 4.249, 4.324], [10.293, 11.21, 12.365], [2.23, 13.656, 6.513], [4.434, 0.857, 11.043], [7.808, 0.697, 10.092], [0.909, 0.552, 0.845], [5.115, 7.456, 5.818], [5.85, 8.544, 2.486], [4.019, 8.85, 9.124], [12.955, 11.306, 4.259], [14.455, 6.294, 1.234], [10.33, 13.17, 9.459], [2.978, 6.65, 2.757], [1.474, 5.662, 10.709], [10.773, 5.971, 1.289], [13.278, 8.987, 12.092], [0.636, 9.364, 2.174], [10.25, 3.556, 10.425], [0.937, 1.087, 6.351], [13.361, 11.768, 8.075], [2.855, 4.309, 5.308], [12.459, 1.002, 13.279], [13.472, 13.665, 12.558], [7.48, 13.463, 13.408], [6.005, 11.215, 6.712], [7.36, 12.513, 8.121], [6.226, 7.446, 11.569], [1.579, 2.56, 13.0], [6.33, 8.435, 9.378], [12.872, 4.706, 13.152], [8.029, 11.445, 3.64], [0.817, 8.911, 9.415], [10.335, 1.915, 3.48], [2.075, 8.174, 13.103], [8.364, 0.641, 3.642]]}}, "run_times": ["melt and quench on a learned NEP in LAMMPS, and an anneal on PET-MAD-S 1.6, 6 runs (97 to 103 atoms): 954 to 1,447 s each on 4 vCPUs (AMD EPYC).", "r²SCAN+rVV10 relaxation in VASP, 6 runs (97 to 103 atoms): 759 to 1,291 s each on 16 vCPUs (AMD EPYC, Intel Xeon).", "r²SCAN response to a field in VASP, 4 runs (97 to 103 atoms): 955 to 3,091 s each on 16 vCPUs (AMD EPYC, Intel Xeon).", "r²SCAN+rVV10 force constants in VASP, 4 runs (97 to 103 atoms): 442 to 814 s each on 16 vCPUs (AMD EPYC).", "r²SCAN+rVV10 elastic constants in VASP, with no result: 1,073 s on 16 vCPUs (AMD EPYC).", "HSE06 levels in VASP, 4 runs (97 to 103 atoms): 164 to 250 s each on 16 vCPUs (AMD EPYC).", "r²SCAN optical spectrum in VASP, 4 runs (97 to 103 atoms): 515 to 893 s each on 16 vCPUs (AMD EPYC, Intel Xeon).", "r²SCAN+rVV10 elastic constants in VASP, 5 runs (97 to 103 atoms): 968 to 1,374 s each on 16 vCPUs (AMD EPYC, Intel Xeon)."]}